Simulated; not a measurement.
{"formula": "CaBiO2I", "space_group": "Cmcm", "property": "band gap", "method": {"name": "HSE06, without phonons or spin–orbit coupling, but for the values that name the coupling", "program": "dft", "known_error": "In our tests on 56 compounds of Tl, Pb or Bi, HSE06 without spin–orbit coupling missed the measured gap by 0.5 eV on average, and was usually too wide."}, "notes": ["The change that spin–orbit coupling makes to the gap is from HSE06 made self-consistent with it.", "In our tests on 16 gaps under 4 eV, HSE06 with the coupling was 0.2 eV narrower than measured on average, and it can be 1 eV narrower in an ionic crystal.", "Coordinates of k are in the reciprocal axes of the conventional cell."], "values": {"band_gap_eV": 3.77, "gap_type": "indirect", "valence_top_at": "zone-boundary point k = (0.5, 0.5, 0.5)", "conduction_bottom_at": "zone-boundary point k = (0, 1, 0)", "least_direct_gap_eV": 4.12, "least_direct_gap_at": "zone-boundary point k = (0, 1, 0)", "band_gap_with_spin_orbit_eV": 3.46, "least_direct_gap_with_spin_orbit_eV": 3.61}, "structure": {"cell": {"a": 5.748, "b": 13.34, "c": 5.668}, "sites": [["Ca", "4c", 0, 0.0809, 0.25], ["Bi", "4c", 0, 0.4222, 0.25], ["O", "8e", 0.262, 0, 0], ["I", "4c", 0, 0.7568, 0.25]], "relaxed_in": "r²SCAN", "starting_structure": "a calculated one from the Alexandria database"}, "ground_state": {"method": "r²SCAN", "program": "dft", "energy_above_hull_meV_per_atom": 0, "band_gap_eV": 3.32, "band_gap_with_spin_orbit_eV": 2.99, "magnetic_order": "none"}, "notes_on_the_results": {"notes": ["The remaining notes are on the crystal's structure and ground state.", "An estimate puts this formula's other structure higher. It rests on a stored DFT result in the DFT code's r²SCAN+rVV10, shifted by a fit to the scale of the DFT code's r²SCAN. Only the shift depends on a structure that a learned potential relaxed."]}, "run_times": {"this_property": ["HSE06 single point with band energies, 2 runs (10 atoms, bands at 3 k-points): 11 s (3×3×3 k-mesh) and 20 s (36 k-points) on 16 vCPUs.", "HSE06+SOC single point with band energies (10 atoms, 3×3×3 k-mesh, bands at 3 k-points): 2.5 min on 16 vCPUs (Intel Xeon).", "Together these used 48 vCPU-minutes."]}}